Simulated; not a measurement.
{"material": "amorphous Bi₆₃Al₂₄Zn₁₃ oxide", "nominal_atomic_percent": {"Al": 9.86, "Bi": 25.87, "O": 58.93, "Zn": 5.34}, "how_its_cells_were_made": "The learned potential PET-MAD-S 1.6 cooled 6 melts of about 101 atoms (starting temperature 3800 to 4200 K) at 83 to 93 K/ps, with its pressure corrected to DFT's, to 45% of their starting temperature, and then to 300 K in a few ps. VASP, in r²SCAN+rVV10 without spin, then relaxed each glass's atoms and volume at 0 K. Springs kept the hot anions from pairing. So fast a quench leaves more disorder than a real glass has, and the composition may really crystallise or unmix.", "cell": "Number 6 of 6. One cell's values scatter about the glass's.", "atoms_in_the_cell": {"Al": 10, "Bi": 26, "O": 59, "Zn": 5}, "structure": {"method": "A learned potential's quench, last relaxed in r²SCAN+rVV10 by our DFT code.", "cubic_cell_side_angstrom": 11.546, "positions_angstrom": {"Al": [[6.36, 5.37, 1.46], [5.2, 3.9, 10.37], [1.89, 8.08, 9.23], [1.79, 2.25, 3.55], [9.05, 7.76, 0.48], [6.29, 7.22, 6.48], [5.63, 1.06, 8.85], [2.17, 10.83, 4.93], [11.02, 0.16, 4.17], [10.94, 9.57, 10.37]], "Bi": [[4.88, 11.0, 3.38], [3.75, 7.82, 3.6], [9.94, 6.28, 8.72], [0.27, 1.27, 0.26], [1.49, 4.55, 9.83], [7.82, 9.69, 4.5], [3.86, 1.84, 6.32], [6.5, 2.54, 3.05], [0.29, 8.29, 3.43], [6.68, 4.06, 6.97], [8.26, 1.1, 6.19], [6.7, 6.48, 9.58], [4.15, 4.75, 4.68], [3.79, 1.66, 0.6], [2.04, 9.52, 0.75], [8.68, 3.79, 11.11], [1.84, 0.56, 8.95], [0.83, 5.32, 5.49], [3.05, 4.91, 1.52], [9.77, 2.82, 2.88], [8.91, 6.13, 3.36], [4.26, 9.63, 7.62], [6.05, 8.52, 1.04], [11.29, 9.57, 6.94], [7.97, 9.61, 8.51], [7.69, 0.61, 0.03]], "O": [[5.26, 4.92, 8.92], [4.37, 4.01, 6.63], [10.68, 3.41, 1.06], [9.09, 9.94, 6.71], [6.88, 11.37, 8.97], [8.22, 9.25, 1.17], [11.26, 8.06, 5.5], [7.59, 6.95, 7.63], [3.62, 10.63, 5.88], [4.04, 0.3, 8.59], [2.84, 8.83, 10.51], [4.74, 2.61, 4.4], [6.65, 11.42, 4.65], [10.58, 8.8, 0.33], [3.89, 9.08, 1.93], [9.69, 10.5, 9.47], [5.89, 1.93, 7.33], [6.48, 4.73, 11.29], [5.08, 6.62, 1.87], [0.59, 10.78, 10.88], [0.07, 1.73, 3.52], [11.41, 1.78, 9.78], [8.45, 1.96, 10.04], [2.27, 6.36, 9.0], [10.13, 1.52, 7.25], [2.75, 6.01, 5.97], [1.89, 2.2, 7.61], [4.87, 7.39, 7.52], [8.23, 4.96, 9.15], [7.71, 2.43, 1.04], [10.37, 4.69, 3.73], [0.14, 4.61, 7.37], [9.35, 0.48, 4.48], [6.15, 5.75, 5.47], [2.0, 3.61, 4.68], [2.3, 1.74, 10.61], [9.71, 0.47, 0.76], [7.86, 3.03, 5.41], [6.19, 9.21, 3.06], [1.42, 5.45, 0.25], [10.91, 5.17, 10.22], [5.52, 2.18, 10.19], [0.5, 11.08, 5.5], [7.73, 4.7, 2.5], [2.53, 0.79, 4.14], [7.45, 6.85, 0.99], [8.87, 7.47, 10.23], [0.12, 8.35, 9.29], [11.07, 10.37, 3.01], [2.06, 9.32, 4.03], [2.27, 9.04, 7.78], [3.65, 4.15, 11.15], [9.95, 6.56, 1.56], [2.02, 6.82, 2.99], [2.82, 11.41, 1.11], [6.48, 8.82, 5.84], [2.32, 2.77, 1.94], [5.29, 3.96, 2.03], [5.76, 0.69, 1.94]], "Zn": [[0.02, 2.71, 7.46], [9.86, 10.24, 1.51], [11.14, 5.32, 0.74], [3.71, 5.84, 7.72], [9.82, 0.95, 9.08]]}}, "density": {"method": "The volume that VASP's r²SCAN+rVV10 gave after the learned potential's quench.", "known_error": "It was 4% from the measured density (root mean square) in 45 oxide glasses and dense films.", "g_per_cm3": 7.52}, "thermal_conductivity": {"method": "Calculated by the harmonic theory of Allen and Feldman, in r²SCAN+rVV10 without spin, by our plane-wave PAW DFT code. That relaxed the cell's atoms again at its volume, to 0.003 eV/Å, and found its force constants by perturbation theory, at 500 eV and Γ. They were interpolated to 4×4×4 wavevectors, with the long-ranged forces of the Born charges. A mode's diffusivity sums its couplings to the others by the heat flux, and we gave that sum's delta function a Gaussian's standard deviation of 0.9 meV, which is four spacings of the lower half of the modes. The modes have Bose–Einstein statistics, and the structure is frozen at every temperature. Anharmonicity, the long free paths of sound waves, any electrons' heat and a film's interfaces are left out.", "known_error": "It usually reads low, and it failed its check on films. For about 55 bulk oxide glasses at room temperature, it gave a median 0.8 of the measured value, and 0.65 to 1.1 for eight in ten. About a quarter of those were measured as diffusivities, which we multiplied by our own heat capacities. For 19 oxide and nitride films the median was 0.8 too, but that range was 0.5 to 1.6, and it predicted the changes between one laboratory's films no better than assuming none. In–Zn and In–Ga–Zn oxides read 0.45 to 0.75, and no oxide of Hf or Zr could be checked. Other temperatures are nearly unchecked, and the cold values can be much lower still, as Si₃N₄'s was at 100 K.", "at_300_k_w_per_m_k": 0.537, "along_x_y_and_z_at_300_k_w_per_m_k": [0.576, 0.551, 0.484], "by_temperature_w_per_m_k": {"100 K": 0.296, "150 K": 0.392, "200 K": 0.459, "250 K": 0.505, "300 K": 0.537, "400 K": 0.575, "500 K": 0.596, "600 K": 0.608}}, "dielectric_response": {"method": "Perturbation theory in r²SCAN+rVV10 by our DFT code, on a shifted 2×2×2 mesh, with the ions' part from the harmonic modes at Γ. One soft mode can dominate that part in a cell.", "known_error": "These weren't themselves checked against measurements. In 356 oxide cells both constants were a median 2% above those of a method in VASP, whose static constant erred by about 25% against measured oxides. That one was 1.6 to 1.8 times too high for five of nine films with much La or Zr, and only 0.4 to 0.6 of the four highest measured constants, those of Nb₂O₅, SrTa₂O₆, LaLuO₃ and a bismuth borate.", "electronic_dielectric_constant": 4.77, "static_dielectric_constant": 24.8, "mean_born_charges_e": {"Al": 2.9, "Bi": 3.9, "O": -2.4, "Zn": 2.19}}, "run_times": ["r²SCAN+rVV10 relaxation, perturbation theory with a field and Allen–Feldman sums in our DFT code (100 atoms): 738 s on 16 vCPUs (AMD EPYC)."]}